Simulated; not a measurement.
{"fragment": "SiO", "formula": "SiO", "face": "Mo(111)", "about": "Part of a network of reactions for the thermal atomic layer deposition of Mo on itself. The slab was cut from the crystal at rev-vdW-DF2's lattice (a = 3.149 Å), and is 9.7 Å thick, with its lowest 50% of atoms held. In rev-vdW-DF2 its surface energy is 8% above that of the lowest face that was tried, (110). In rev-vdW-DF2's tests of this slab with Cl, CO and an adatom, a finer k-mesh than the energies' moved an energy of adsorption by up to 0.03 eV (1.5%), a wider cell (where the site was the same) by 0.010 eV (0.6%), and more held layers by 0.06 eV (3.7%), where the percentages are of those energies' mean size.", "method": "Plane-wave PAW DFT. rev-vdW-DF2 made the structures and vibrations, from starts that learned potentials proposed, and r²SCAN+rVV10, optB88-vdW and RPBE are single points on those structures. optB88-vdW is close kin to rev-vdW-DF2, so their agreement shows little, and RPBE has no dispersion, so it binds large fragments too weakly. A star marks what is adsorbed. Each fragment is alone in its cell on a clean face, where a film that grows is crowded and rough. Energies are electronic, with no zero-point energy unless they say so. The slab is Mo84, with its lowest 42 atoms held, in a cell of 1.20 nm² by 25 Å, with a dipole correction. Its k-mesh is 2×2 shifted for structures and 3×3 shifted for energies, which are extrapolated from a Gaussian smearing of 0.2 eV. Each energy had a search for lower electronic states. rev-vdW-DF2's also tested for a magnet, and the other methods have spin only where it found one. Free molecules and solids were relaxed in rev-vdW-DF2 too, in cells and meshes of their own, and each method has one cutoff for them and the slab. Atoms count as bonded within 1.22 times the sum of their covalent radii plus 0.1 Å, and hollows of different stacking aren't told apart. Wavenumbers are with the slab held still, so by the reduced mass the stretch of a bond to one of its atoms is too low, by up to about half where that atom is much the lighter.", "search": "The learned potential PET-MAD relaxed 40 starts, which were made by docking it at random sites. It then tried 16 changes to the lowest. Another learned potential relaxed 48 more starts. DFT relaxed 3 of the proposed structures.", "known_errors": ["Against 9 binding energies of H, O and small molecules on Ru, Rh and Ir, derived from measurements, the mean absolute error was 0.33 eV (29% of the mean size) in rev-vdW-DF2, 0.49 (43%) in r²SCAN+rVV10, 0.33 (29%) in optB88-vdW and 0.29 (25%) in RPBE. In rev-vdW-DF2, all of them were too strong. RPBE's error is mostly that of NH₃ and two alkanes, which it binds too weakly or not at all. In rev-vdW-DF2, 7 differences between them of over 0.2 eV (0.61 on average) were 25% off, and 100% had the right sign. So rev-vdW-DF2 missed our pass mark (0.2 eV and 25%, with differences under 50% off and 85% right in sign). Trends between faces are barely tested. No measured case had a halogen, a precursor or a large ligand, or was on Mo or a compound.", "No measured case had B, Si, P, a bare cluster or a C–C scission, and the error in an energy of formation grows with each atom.", "A random 75 early fragments were searched again, about three times as hard and from another seed. In rev-vdW-DF2 that found a state over 0.1 eV lower (3% of a mean formation energy) in 6 of them, by at most 0.8 eV. The larger ones among them had had about 50 to 65 starts on PET-MAD, where later ones have 112."], "adsorption_energy_eV": {"reaction": "SiO(g) → SiO*", "rev-vdW-DF2": -4.12, "r²SCAN+rVV10": -4.7, "optB88-vdW": -3.96, "RPBE": -3.64, "range": "1.06 eV, 26% of their mean size (0.74 eV without RPBE)", "signs": "agree"}, "formation_energy_eV": {"reaction": "H2O(g) + SiH4(g) → SiO* + 3 H2(g)", "rev-vdW-DF2": -2.81, "r²SCAN+rVV10": -2.95, "optB88-vdW": -2.73, "RPBE": -2.28, "range": "0.67 eV, 25% of their mean size (0.22 eV without RPBE)", "signs": "agree"}, "desorption": {"about": "Whole, by detailed balance with an ideal gas, assuming that every collision sticks with no barrier, on 15 sites a nm². It may react sooner. The adsorbate's atoms vibrate harmonically on a rigid slab, with imaginary modes and those under 50 cm⁻¹ raised to that, which understates the entropy of what is loosely bound.", "°C": [200, 300, 400], "rev-vdW-DF2_zero_point_change_on_adsorbing_eV": 0.04, "free_energy_of_adsorption_at_10_Pa_eV": {"rev-vdW-DF2": [-2.9, -2.66, -2.41], "r²SCAN+rVV10": [-3.49, -3.24, -3.0], "optB88-vdW": [-2.74, -2.5, -2.25], "RPBE": [-2.42, -2.17, -1.93]}, "log10_rate_constant_per_s": {"rev-vdW-DF2": [-26.8, -19.3, -14.1], "r²SCAN+rVV10": [-33.0, -24.4, -18.4], "optB88-vdW": [-25.1, -17.9, -12.9], "RPBE": [-21.7, -15.1, -10.4], "range": [11.3, 9.3, 8.0], "range_without_RPBE": [7.9, 6.5, 5.5]}}, "in_rev-vdW-DF2": {"bonded": "O to 1 Mo; Si to 7 Mo", "bonds_to_the_slab_Å": {"O1–Mo(s)": [1.96], "Si2–Mo(s)": [2.56, 2.67, 2.67, 2.71, 2.98, 3.06, 3.06]}, "own_bonds_Å": {"O1–Si2": 1.7}, "bader_charge_e": -0.84, "bader_charges_e": {"O1": -1.33, "Si2": 0.49}, "work_function_eV": {"clean": 4.27, "with_it": 4.56}, "d_band_centre_of_the_bonded_atoms_when_clean_eV": -0.17, "largest_move_of_a_slab_atom_Å": 0.19, "wavenumbers_cm-1": "135 153 184 259 444 699", "poses_and_their_eV_above_it_on_the_structures_mesh": [["O to 1 Mo; Si to 7 Mo", 0.0], ["O to 2 Mo; Si to 7 Mo", 0.04], ["O to 2 Mo; Si to 7 Mo", 0.05]], "structure_Å": "O1 0.00 0.00 1.76; Si2 0.97 1.13 0.93; Mo(s) -0.73 -0.83 0.13; Mo(s) 0.92 1.07 -1.62; Mo(s) 1.77 -1.32 -0.71; Mo(s) 2.62 3.03 -0.68; Mo(s) -1.57 1.57 -0.71; Mo(s) 3.43 0.60 0.04; Mo(s) 0.08 3.48 0.03"}, "run_times": ["a search for a fragment's poses with the learned potential PET-MAD (86 atoms): 213 s on 16 vCPUs (Intel Xeon).", "relaxations with a learned potential, and not DFT (86 atoms): 11 s on one shared H100.", "rev-vdW-DF2 relaxation of a slab, 4 runs (84 to 86 atoms): 71 to 284 s each on 16 vCPUs (AMD EPYC, Intel Xeon).", "rev-vdW-DF2 single point on a slab, with a search for lower electronic states, 4 runs (84 to 86 atoms): 55 to 929 s each on 16 vCPUs (AMD EPYC, Intel Xeon).", "r²SCAN+rVV10 single point on a slab, with a search for lower electronic states, 2 runs (84 to 86 atoms): 183 to 332 s each on 16 vCPUs (AMD EPYC, Intel Xeon).", "optB88-vdW single point on a slab, with a search for lower electronic states, 2 runs (84 to 86 atoms): 81 to 176 s each on 16 vCPUs (Intel Xeon).", "RPBE single point on a slab, with a search for lower electronic states, 2 runs (84 to 86 atoms): 108 to 168 s each on 16 vCPUs (Intel Xeon).", "rev-vdW-DF2 force constants of an adsorbate by finite differences in the DFT code (86 atoms): 651 s on 16 vCPUs (Intel Xeon)."]}